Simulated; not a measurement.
{"formula": "La5Co19", "space_group": "R-3m", "property": "Bader charges", "method": {"name": "r²SCAN, with Bader's analysis of the density", "program": "our DFT code", "known_error": "In our tests on over 100 crystals, our DFT code's and VASP's mean charges of an element differed by 0.01 e in the median, and by about 0.3 e at most, in perchlorates, where our DFT code's match a calculation with all the electrons."}, "notes": ["Sites are numbered by element in the order of the structure's list, and are given only where an element's atoms differ by 0.05 e or more.", "A Bader charge is not an oxidation state: in a salt it's usually smaller, and in an alloy it also counts how the atoms share the space.", "Our own script averages the atoms' charges, and gives any maximum of the density on a bond between two like atoms of a non-metal or metalloid to those atoms.", "Electrons between the atoms, as in an electride, count as an atom's unless the density has a maximum there.", "The remaining notes are on the crystal's structure and ground state.", "r²SCAN puts the magnetic metals Cr, Fe and Co too low in energy beside many of their compounds, so one that has been made can seem unstable, most of all where that element is among its competing phases.", "r²SCAN can give a metal moments that are too large, or that the real one lacks, and can choose the wrong order."], "values": {"mean_charges_e": {"La": 1.29, "Co": -0.34}, "charges_of_unlike_sites_e": {"La1": 1.41, "La2": 1.4, "La3": 1.12, "Co1": -0.55, "Co2": -0.27, "Co3": -0.27, "Co4": -0.27, "Co5": -0.41, "Co6": -0.3}, "mean_basin_volumes_Å3": {"La": 19.8, "Co": 14.0}}, "structure": {"cell": {"a": 5.159, "c": 47.582}, "sites": [["La", "3a", 0, 0, 0], ["La", "6c", 0, 0, 0.0789], ["La", "6c", 0, 0, 0.1543], ["Co", "3b", 0, 0, 0.5], ["Co", "6c", 0, 0, 0.2489], ["Co", "6c", 0, 0, 0.3312], ["Co", "6c", 0, 0, 0.4116], ["Co", "18h", 0.1569, 0.8431, 0.4543], ["Co", "18h", 0.1664, 0.8336, 0.293]], "relaxed_in": "r²SCAN", "starting_structure": "a guess, made by putting other elements into another crystal's structure, and relaxing or resizing it with learned potentials"}, "ground_state": {"method": "r²SCAN", "program": "our DFT code", "energy_above_hull_meV_per_atom": 88, "magnetic_order": "ferromagnetic"}, "run_times": {"this_property": ["Our DFT code, r²SCAN single point with Bader charges (24 atoms, 338 k-points, spin-polarised): 4.7 min on 16 vCPUs (Intel Xeon)."]}}